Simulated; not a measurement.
{"formula": "LiNbOsAl", "space_group": "F-43m", "property": "optical response and colour of a metal", "method": {"name": "r²SCAN", "program": "dft", "known_error": "In our tests on 21 metals, its reflectance near 633 nm missed the measured one by 4 percentage points in the median, but by 19 to 28 in copper, TiN and AuAl₂, and in an earlier test by 38 in VN."}, "notes": ["The spectrum is that of independent particles, without local fields or spin–orbit coupling. The free electrons' damping isn't calculated, but taken as 0.1 eV. The transitions between bands are smeared by 0.1 eV, and their lifetimes, which would smooth peaks and dips, are left out.", "A reflectance is a flat surface's at normal incidence, and the colour is that of its mirror reflection in daylight. They and ε are means over polarisations. The film is free-standing and has that mean ε, and the sunlight is AM1.5G. The sphere is far smaller than the wavelength, and a value for a range is a mean over photon energy. The dip is the lowest clear local minimum from 390 to 750 nm, and its place is only rough.", "The lowest plasmon is taken as the first energy at which ε₁ rises through zero with an ε₂ under 2, or under 5 if that zero is sharp. The strongest peak of energy loss can lie far higher. Over 8 eV ε₁ often grazes zero, so the plasmon can be many eV wide, and another zero could have counted. Its energy hasn't been tested against measurement."], "values": {"unscreened_plasma_energy_of_free_electrons_eV": 4.82, "lowest_plasmon_eV": 19.56, "interband_onset_eV": null, "reflectance_percent": {"450 nm": 43, "550 nm": 49, "633 nm": 48, "650 nm": 49}, "permittivity_at_633_nm": {"ε1": 5.0, "ε2": 18}, "dip_in_reflectance": {"wavelength_nm": 580, "reflectance_percent": 47}, "interband_ε2": {"0.5 eV": 17, "0.75 eV": 20, "1 eV": 10, "1.25 eV": 11, "1.5 eV": 20, "2 eV": 17, "3 eV": 13, "5 eV": 13}, "colour_CIELAB": {"L*": 75, "a*": -4, "b*": 5, "C*": 6}, "sunlight_absorbed_by_an_opaque_piece_percent": 49, "daylight_through_a_10_nm_film_percent": 24, "absorption_of_a_small_sphere_in_water_um2_per_um3": {"400 to 700 nm": 14, "700 to 1350 nm": 6.2}, "mean_interband_ε2_from_800_to_2500_nm": 15}, "structure": {"cell": {"a": 6.152}, "sites": [["Li", "4a", 0, 0, 0], ["Nb", "4c", 0.25, 0.25, 0.25], ["Os", "4b", 0.5, 0.5, 0.5], ["Al", "4d", 0.75, 0.75, 0.75]], "relaxed_in": "r²SCAN", "starting_structure": "a calculated one from the Open Quantum Materials Database"}, "ground_state": {"method": "r²SCAN", "program": "dft", "energy_above_hull_meV_per_atom": 0, "magnetic_order": "none"}, "notes_on_the_results": {"notes": ["The mean ε₁ first rises through zero at 1.08 eV, but with an ε₂ of 12 that is too damped to count as a plasmon. The lowest zero that is sharp, or has little loss, is the plasmon at 19.56 eV.", "Up to 8 eV, the mean ε₂ of the transitions between bands has local peaks of 22 at 1.7 eV, 18 at 4.6 eV and 14 at 6.0 eV. It is already over 1 at 0.3 eV, the lowest energy that is looked at, so no onset is given. A clear window, in which it stays under 1 just above the plasmon, is looked for only where the plasmon lies under 5 eV.", "Between 0.5 and 5 eV, a small sphere of it in water absorbs with its most prominent peak at 1.05 eV, where its cross-section for each volume is 9.3 μm² per μm³ and ε is −1.7 + 12i. By 5 eV that cross-section has risen further, to 40. The sphere's plasmon needs ε₁ near −3.5 and a small ε₂."]}, "run_times": {"this_property": ["r²SCAN single point with independent-particle optics (4 atoms, 1,024 k-points, 47 bands, k·p interpolation between the k-points): 24 s on 4 vCPUs (Intel Xeon)."]}}